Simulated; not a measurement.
{"formula": "In2HfTeO8", "space_group": "Cmmm", "property": "band gap", "method": {"name": "HSE06, without phonons or spin–orbit coupling, but for the values that name the coupling", "program": "dft", "known_error": "In our tests on 31 oxides and halides of Zn, Cd, Ga, In, Ge, Sn or Sb, HSE06's gap was nearly always narrower than the measured one, by 0.55 eV on average."}, "notes": ["The change that spin–orbit coupling makes to the gap is from HSE06 made self-consistent with it.", "Coordinates of k are in the reciprocal axes of the conventional cell."], "values": {"band_gap_eV": 3.01, "gap_type": "indirect", "valence_top_at": "zone-boundary point k = (0, 0, 0.5)", "conduction_bottom_at": "Γ", "least_direct_gap_eV": 3.06, "least_direct_gap_at": "Γ", "band_gap_with_spin_orbit_eV": 3.01, "least_direct_gap_with_spin_orbit_eV": 3.07}, "structure": {"cell": {"a": 6.725, "b": 6.937, "c": 6.439}, "sites": [["In", "4k", 0, 0, 0.2502], ["Hf", "2b", 0.5, 0, 0], ["Te", "2c", 0.5, 0, 0.5], ["O", "4g", 0.2008, 0, 0], ["O", "4h", 0.2139, 0, 0.5], ["O", "8n", 0, 0.3179, 0.2703]], "relaxed_in": "r²SCAN", "starting_structure": "a calculated one from the Alexandria database"}, "ground_state": {"method": "r²SCAN", "program": "dft", "energy_above_hull_meV_per_atom": 78, "band_gap_eV": 1.96, "band_gap_with_spin_orbit_eV": 1.97, "magnetic_order": "none"}, "run_times": {"this_property": ["HSE06 single point with band energies (12 atoms, 64 k-points, bands at 1 k-point): 17 s on 16 vCPUs (AMD EPYC).", "HSE06 single point (12 atoms, 32 k-points): 11 s on 16 vCPUs (AMD EPYC).", "HSE06+SOC single point (12 atoms, 32 k-points): 44 s on 16 vCPUs (AMD EPYC).", "Together these used 19 vCPU-minutes."]}}